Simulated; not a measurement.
{"film": "amorphous In–Ga–Zn oxide (In:Ga:Zn = 1:3:2)", "defect": "one added H", "method": "Plane-wave PAW DFT in VASP 6.6.1, with the potentials In_d, Ga_d_GW, Zn, O and H, at 450 eV, in a periodic amorphous cell of about 72 metal atoms, made self-consistent at the one k-point (¼, ¼, ¼). Each run begins with a rough one in PBEsol, which in a charged cell gives a BRMIX warning, as it starts from neutral atoms. Every run is a single point at a structure that r²SCAN relaxed in our DFT code, in a cell that a learned potential had quenched. A defect's structure is a minimum from a search about one site. It needn't be the lowest there, nor its charge the stable one. The cell has one defect for about 100 O, and a uniform background cancels any charge. Its O are matched to the perfect film's by the least movement, which also names any vacant site, and a distance from the defect is from the nearest of that site and its H. r²SCAN and LAK are meta-GGAs, and HSE06 is a screened hybrid. A shift is a core electron's binding energy, as XPS sees it, less its element's mean in the perfect cell. An initial-state shift has no hole, and is that of the depth of r²SCAN's 1s level, for the metals too. A shift with the hole comes from the cost in total energy of taking an electron from one atom's O 1s, In 3d, Ga 2p or Zn 2p shell and out of the cell, while the valence electrons relax, without spin, and the atoms and the other core electrons are held. That cost less the 1s level's depth is set against its mean over eight O, or two atoms of that metal, drawn at random from the perfect cell, and the difference is added to the initial-state shift. A defect's cell is aligned with the perfect one on the levels of the half of the atoms that lie furthest from the defect. The atoms described are any hydroxyl's O, the nearest metal to any H on metal and, where electrons are trapped, the nearby metal or pair of metals whose spheres gain most s electrons in r²SCAN. Beside an H, those must also match the metals that hold the electrons in our DFT code. If that leaves no O or no metal, the most changed one is added, which is that within 4 Å whose 1s level the defect moves most, up or down. In, Ga and Zn count as bonded to O within 2.65, 2.35 and 2.5 Å, and to H within 2.45, 2.2 and 2.25, and H to O within 1.3.", "film's_making": "The film is modelled by 8 cubic, periodic and stoichiometric cells of 168 atoms, with no surface and no hydrogen of their own. A learned potential cooled each from a melt, at 10 K/ps from 1,900 to 700 K, at no pressure. r²SCAN relaxed the cells to zero pressure, though a cube keeps a shear stress of about 1 GPa, and aged them: it put a vacancy (neutral, and +2) or a proton at each O, or a hydride beside each metal atom, relaxed, undid that and relaxed again, and kept any form that was over 0.04 eV lower with no O–O or metal–metal bond. A wider search can still find lower ones. A sputtered or ALD film isn't made so, and its structure may differ.", "known_errors": "An initial-state shift can have the wrong sign beside a defect: in our first 450 or so defects, r²SCAN's hole added 0.4 to 1.0 eV at a hydroxyl, and took 0.3 to 1.0 eV from a metal with trapped electrons, 0.2 ± 0.1 from a hydride's metal and 0.1 ± 0.2 from an O beside a vacancy. Beside a charged defect that was alone, with no free carriers, the shifts would be roughly 0.2 eV higher for each positive charge and lower for each negative one, which can be 100% of them, and that isn't added. The few drawn atoms leave the zero of the shifts with a hole unsure by about 0.04 eV, or 8% of a shift of 0.5 eV. In five defects' cells, a cutoff of 600 eV or four k-points moved r²SCAN's shifts by at most 0.01 eV, or 2% of their mean size. Between gases, such shifts were within about 5% of those of PySCF with all electrons, though each metal had only two or three gases. No larger cell was tried, and no second code has repeated a film.", "lab_check": "Against hydroxyls' measured O 1s shifts in eight crystalline hydroxides and oxyhydroxides, r²SCAN's were 14% (0.16 eV) off on average, mostly too small, which passes our bar of 25%. LAK's and HSE06's were 12% off. In amorphous InGaZnO₄, ZnGa₂O₄ and ZnAl₂O₄, seven separations of O 1s from a metal's line, less the same in that metal's own oxide, were 92% (0.23 eV) off in r²SCAN, which misses that bar, though the sources themselves scatter by 0.1 to 0.3 eV. The shifts of metal–metal bonds in GaSe and InSe had the right sign and were 33% too small, but are too few for a test. No shift at a vacancy or a hydride was checked.", "series": "XPS shifts: added H atoms in amorphous In–Ga–Zn oxide (In:Ga:Zn = 1:3:2)", "cell": {"name": "cell 6, site 100", "atoms_with_no_defect": "In12 Ga36 Zn24 O96", "side_Å": 12.77, "film's_density_g/cm³": 5.48}, "charge": "+1", "hydrogen_is": "a hydroxyl", "atoms_within_4_Å_of_the_defect_or_described_below,_by_their_numbers_in_this_cell,_xyz_in_Å": "H 168: 0.00 0.00 0.00; O 100: 0.38 0.77 0.49; O 103: -1.21 -1.38 -0.51; Zn 65: 2.30 0.09 0.93; Zn 52: -1.20 1.46 1.65; In 11: 0.56 2.38 -0.95; In 3: -2.25 0.15 -1.43; O 86: -0.73 1.30 -2.23; O 135: 2.38 -1.19 -0.57; In 7: -1.29 -1.98 1.47; O 113: -2.49 1.70 0.05; O 146: -1.79 -0.15 2.49; O 80: 2.37 1.43 -1.97; O 78: 2.04 -0.49 2.75; Ga 37: 2.63 -0.43 -2.24; Zn 70: -0.05 0.01 -3.52; Zn 62: -1.21 -2.86 -1.96; O 131: -1.44 -1.35 -3.22; O 96: 1.51 2.28 2.61; O 165: 0.05 -2.43 3.04", "atoms": [{"line": "O 1s of atom 100", "is": "a hydroxyl's O", "neighbours_(and_how_many_O_each_metal_has)": "Zn at 2.08 Å (4 O), Zn at 2.08 Å (4 O), In at 2.17 Å (6 O); H at 0.987 Å", "from_the_defect_Å": 0.99, "in_the_perfect_film": "Zn at 1.92 Å (4 O), Zn at 1.93 Å (4 O), In at 2.05 Å (6 O)", "moved_from_there_Å": 0.16, "initial-state_shift_in_r²SCAN_eV": 1.23, "of_which_the_change_from_the_perfect_film_eV": 1.88, "shift_with_the_hole_eV": {"r²SCAN": 1.65, "LAK": 1.79, "HSE06": 1.68}}, {"line": "Zn 2p of atom 52", "is": "the most changed metal within 4 Å", "neighbours": "O at 1.91, 2.01, 2.07 and 2.08 Å; nearest metal Ga at 3.08 Å", "from_the_defect_Å": 2.51, "in_the_perfect_film": "O at 1.92, 1.93, 2.05 and 2.11 Å; nearest metal Ga at 3.11 Å", "moved_from_there_Å": 0.08, "initial-state_shift_in_r²SCAN_eV": 0.39, "of_which_the_change_from_the_perfect_film_eV": 0.53, "shift_with_the_hole_eV": {"r²SCAN": 0.47, "LAK": 0.51, "HSE06": 0.47}}], "other_atoms_within_4_Å": {"columns": "the atom (and its neighbours), its distance from the defect in Å, its initial-state shift in r²SCAN, and the change in that from the perfect film, in eV", "rows": ["O 103 (In2Zn) 1.90 0.16 0.39", "Zn 65 (4 O) 2.48 0.11 0.50", "In 11 (6 O) 2.62 0.16 0.42", "In 3 (5 O) 2.67 0.36 0.31", "O 86 (In2Zn2) 2.68 -0.01 0.18", "O 135 (Ga2Zn) 2.73 0.26 0.19", "In 7 (5 O) 2.78 -0.03 0.06", "O 113 (InGa2Zn) 3.02 0.29 0.14", "O 146 (InGaZn) 3.07 -0.20 0.11", "O 80 (In2Ga2) 3.40 0.67 0.10", "O 78 (Ga2Zn) 3.46 0.09 0.14", "Ga 37 (4 O) 3.47 0.19 0.08", "Zn 70 (4 O) 3.52 0.30 0.12", "Zn 62 (4 O) 3.67 -0.01 0.16", "O 131 (In2Zn2) 3.78 -0.19 0.22", "O 96 (InGa2) 3.78 -0.08 0.17", "O 165 (InGaZn2) 3.89 0.15 0.02"]}, "initial-state_shifts_in_r²SCAN_of_the_cell's_95_O_other_than_a_hydroxyl's": {"mean_change_from_the_perfect_film_of_the_10_within_4_Å_eV": 0.17, "greatest_eV": {"here": 0.84, "at_the_same_sites_in_the_perfect_film": 0.85}, "number_over_+0.8_eV": {"here": 2, "at_the_same_sites_in_the_perfect_film": 1}}, "rough_addition_to_the_shifts_beside_the_defect_if_it_were_alone,_with_no_background_or_free_carriers,_as_a_point_charge_in_the_film's_calculated_static_permittivity_eV": 0.23, "mean_seconds_for_one_hole_on_16_vCPUs,_with_the_last_two_starting_from_r²SCAN's_orbitals": {"the start in PBEsol": 174, "r²SCAN": 318, "LAK": 303, "HSE06": 2119}, "run_times": ["r²SCAN ground state, with core levels and field gradients, in VASP, 2 runs (168 to 169 atoms): 1,034 to 1,169 s each on 16 vCPUs (AMD EPYC).", "single points with a core hole in r²SCAN, then LAK, then HSE06, in VASP, 2 runs (169 atoms): 2,746 to 3,086 s each on 16 vCPUs (AMD EPYC, Intel Xeon).", "LAK ground state, with core levels and field gradients, in VASP (169 atoms): 856 s on 16 vCPUs (AMD EPYC).", "HSE06 ground state, with core levels and field gradients, in VASP (169 atoms): 3,857 s on 16 vCPUs (AMD EPYC)."]}